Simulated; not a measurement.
{"material": "amorphous Hf₀.₈La₀.₂O₁.₉ on GaN", "family": "amorphous insulators on GaN and silicon carbide", "design": {"channel": "GaN", "host": "Hf", "guest": "La", "share": 0.2, "nitrogen": 0}, "what": "one cell of amorphous Hf₀.₈La₀.₂O₁.₉", "formula": "Hf24La6O57", "method": "Quenched from the melt with the learned potential PET-MAD, which also gave the vibrations, and relaxed with its cell in r²SCAN (our DFT code). The gap with vibrations is from one snapshot, so its difference from the gap at rest is noisy. A gap is at Γ. It passes over one filled level for every 20 anions, and up to as many empty ones that are spread over fewer than ten atoms. The optical permittivity is from r²SCAN in VASP.", "check_against_measurements": {"summary": "Barriers for holes were compared with 18 photoemission values from three groups, mostly of simple oxides on GaN. A change of insulator within one group's values was 0.63 eV off, against 1.03 eV for predicting no change, but among the metal oxides alone it was hardly better than predicting no change. Barriers for electrons failed the same check (1.6 eV off, no better than no change), and oxynitrides, the interface's own dipole and the other properties are unchecked.", "properties": {"barrier for holes": {"bar": "missed, with an error in a change of 0.63 eV, where 0.5 was allowed and predicting no change gives 1.03", "least_change_taken_as_resolved": "0.65 eV"}}, "failed": {"barrier for electrons": "an error in a change of 1.63 eV, against a bar of 0.50 and 1.60 for predicting no change"}}, "known_limit": "Against 12 measured cases on GaN and SiC, ten of this method's conduction edges were within about 0.8 eV, as often high as low. MgO's was about 3 eV too low, and that of an oxide of Al and Ti 1.5 eV too high. So a change in the barrier for electrons between insulators was no better than predicting none.", "caveats": ["By our own rule, a cell is partly crystallised if its cations' strongest Bragg peak is over half a perfect crystal's. Glassy ones have 0.15 to 0.4 of it, and some lie between.", "The hybrid's gaps of these glasses can miss those of real films by about 2 eV either way. Silica's is 9.9 eV against a measured 8.9 (Afanas'ev and Stesmans, 2000), and MgO's barriers on GaN are 2.3 eV for holes and 0.1 for electrons, against a measured 1.2 and 2.8 (Supardan and colleagues, 2019)."], "quench_ps": 13.8, "partly_crystallised": false, "density_g_cm3": 8.404, "optical_permittivity_zz": 4.137, "gap_ev": {"r2scan": 4.371, "hse06": 5.421, "dielectric_dependent_pbe0": 6.098, "dielectric_dependent_pbe0_with_vibrations": 5.846}, "cations": {"Hf": {"anions_around": 6.167, "median_bond_angstrom": 2.087}, "La": {"anions_around": 8.5, "median_bond_angstrom": 2.575}}, "largest_force_left_ev_angstrom": 0.011, "structure_from_learned_potential": {"lattice_angstrom": [[10.612, 0.0, 0.0], [0.0, 10.612, 0.0], [0.0, 0.0, 10.612]], "sites_fractional": [["Hf", 0.0481, 0.8118, 0.563], ["O", 0.7245, 0.5079, 0.6347], ["O", 0.3673, 0.6981, 0.3178], ["Hf", 0.3031, 0.3434, 0.6875], ["O", 0.8905, 0.7002, 0.5927], ["O", 0.0082, 0.6927, 0.2343], ["O", 0.4801, 0.9979, 0.3165], ["O", 0.9732, 0.112, 0.1379], ["Hf", 0.709, 0.6725, 0.5423], ["O", 0.292, 0.4764, 0.5259], ["O", 0.4966, 0.3372, 0.6049], ["La", 0.5457, 0.229, 0.2157], ["Hf", 0.4932, 0.8995, 0.7245], ["O", 0.5827, 0.0579, 0.7896], ["La", 0.9531, 0.1042, 0.4185], ["O", 0.6824, 0.405, 0.1603], ["O", 0.3803, 0.4588, 0.8181], ["Hf", 0.691, 0.3791, 0.9592], ["Hf", 0.4623, 0.1288, 0.9212], ["O", 0.6301, 0.3679, 0.3933], ["Hf", 0.2576, 0.8386, 0.9225], ["Hf", 0.622, 0.9755, 0.4535], ["O", 0.8409, 0.863, 0.1076], ["O", 0.4266, 0.7115, 0.6692], ["O", 0.7932, 0.6294, 0.1341], ["Hf", 0.6859, 0.3258, 0.5777], ["O", 0.8587, 0.3174, 0.4479], ["O", 0.92, 0.0816, 0.6328], ["O", 0.9506, 0.186, 0.8542], ["Hf", 0.9752, 0.2926, 0.0077], ["O", 0.6747, 0.8029, 0.3727], ["O", 0.2979, 0.9103, 0.7546], ["Hf", 0.7893, 0.1095, 0.7621], ["O", 0.3225, 0.2041, 0.8255], ["O", 0.8824, 0.6952, 0.9046], ["La", 0.5604, 0.6086, 0.2482], ["O", 0.3535, 0.6758, 0.952], ["Hf", 0.791, 0.051, 0.1081], ["O", 0.5193, 0.5877, 0.47], ["O", 0.5984, 0.0518, 0.0744], ["O", 0.6482, 0.8512, 0.6041], ["Hf", 0.9675, 0.867, 0.9208], ["Hf", 0.812, 0.4255, 0.3002], ["O", 0.1213, 0.3645, 0.7071], ["O", 0.5178, 0.2945, 0.9919], ["Hf", 0.4611, 0.9302, 0.1414], ["O", 0.7856, 0.5963, 0.3756], ["O", 0.6152, 0.5594, 0.9509], ["Hf", 0.9898, 0.5809, 0.0669], ["O", 0.2599, 0.1922, 0.5785], ["O", 0.5766, 0.7855, 0.1144], ["O", 0.3645, 0.1129, 0.1002], ["O", 0.4248, 0.9334, 0.945], ["O", 0.7826, 0.2262, 0.0339], ["O", 0.9331, 0.8805, 0.4073], ["O", 0.7173, 0.2868, 0.7746], ["O", 0.1575, 0.2523, 0.0553], ["La", 0.1258, 0.0924, 0.7354], ["Hf", 0.1995, 0.726, 0.2344], ["O", 0.0984, 0.7425, 0.9984], ["O", 0.4486, 0.9762, 0.5494], ["Hf", 0.4742, 0.6176, 0.8288], ["Hf", 0.7118, 0.7295, 0.9873], ["O", 0.8651, 0.4471, 0.9404], ["O", 0.5985, 0.7726, 0.8378], ["Hf", 0.3174, 0.6618, 0.518], ["Hf", 0.3059, 0.0693, 0.4505], ["O", 0.0881, 0.4645, 0.9481], ["O", 0.1713, 0.7532, 0.4228], ["Hf", 0.8453, 0.7709, 0.2802], ["O", 0.809, 0.9776, 0.9064], ["O", 0.7443, 0.0598, 0.2952], ["O", 0.4249, 0.4327, 0.2376], ["O", 0.2691, 0.8803, 0.1347], ["O", 0.3974, 0.2241, 0.3795], ["La", 0.2935, 0.4247, 0.034], ["O", 0.9539, 0.4131, 0.1756], ["O", 0.1722, 0.078, 0.3106], ["O", 0.1433, 0.9818, 0.5371], ["Hf", 0.1723, 0.0806, 0.1248], ["La", 0.9906, 0.5281, 0.7353], ["Hf", 0.4389, 0.4018, 0.4304], ["O", 0.1559, 0.6675, 0.6405], ["O", 0.0302, 0.8726, 0.7512], ["O", 0.126, 0.9854, 0.9577], ["O", 0.1841, 0.5614, 0.1545], ["O", 0.6914, 0.1268, 0.5573]]}, "structure_after_r2scan": {"lattice_angstrom": [[10.517, -0.03, -0.06], [-0.03, 10.822, -0.017], [-0.06, -0.017, 10.468]], "sites_fractional": [["Hf", 0.053, 0.814, 0.5636], ["O", 0.7276, 0.5106, 0.6383], ["O", 0.3635, 0.6873, 0.309], ["Hf", 0.2988, 0.3457, 0.6834], ["O", 0.8888, 0.7079, 0.5898], ["O", 0.0062, 0.6799, 0.2506], ["O", 0.4838, 0.9981, 0.3162], ["O", 0.9736, 0.1183, 0.1404], ["Hf", 0.7051, 0.6745, 0.5443], ["O", 0.2901, 0.4744, 0.5196], ["O", 0.495, 0.3388, 0.6038], ["La", 0.5506, 0.2252, 0.2161], ["Hf", 0.4951, 0.8999, 0.7259], ["O", 0.586, 0.0568, 0.7925], ["La", 0.9563, 0.1023, 0.4207], ["O", 0.6858, 0.4047, 0.1606], ["O", 0.3796, 0.4594, 0.816], ["Hf", 0.6876, 0.3794, 0.96], ["Hf", 0.4598, 0.129, 0.9196], ["O", 0.6307, 0.3674, 0.3927], ["Hf", 0.2529, 0.8423, 0.9177], ["Hf", 0.6266, 0.9766, 0.4552], ["O", 0.8435, 0.8629, 0.1101], ["O", 0.426, 0.7135, 0.6618], ["O", 0.7926, 0.6292, 0.1354], ["Hf", 0.686, 0.3285, 0.5813], ["O", 0.8607, 0.3208, 0.458], ["O", 0.9186, 0.06, 0.6385], ["O", 0.9505, 0.1958, 0.8489], ["Hf", 0.9732, 0.2943, 0.0094], ["O", 0.6759, 0.802, 0.3749], ["O", 0.2997, 0.9136, 0.7491], ["Hf", 0.7879, 0.111, 0.7618], ["O", 0.3203, 0.2069, 0.8233], ["O", 0.8823, 0.6937, 0.9032], ["La", 0.5609, 0.6049, 0.2445], ["O", 0.3435, 0.6803, 0.9398], ["Hf", 0.7941, 0.0502, 0.1057], ["O", 0.519, 0.5845, 0.4679], ["O", 0.6005, 0.0504, 0.0732], ["O", 0.6508, 0.8548, 0.6061], ["Hf", 0.9664, 0.8612, 0.9258], ["Hf", 0.8131, 0.4261, 0.308], ["O", 0.118, 0.3718, 0.7032], ["O", 0.5168, 0.2906, 0.9911], ["Hf", 0.4648, 0.9286, 0.1395], ["O", 0.7802, 0.5947, 0.378], ["O", 0.6077, 0.5574, 0.9518], ["Hf", 0.9891, 0.5762, 0.0729], ["O", 0.2533, 0.1945, 0.5764], ["O", 0.5771, 0.7841, 0.1125], ["O", 0.3658, 0.1119, 0.0981], ["O", 0.4236, 0.934, 0.9414], ["O", 0.7797, 0.2251, 0.0333], ["O", 0.9378, 0.8835, 0.4043], ["O", 0.7161, 0.2878, 0.7754], ["O", 0.1581, 0.2535, 0.056], ["La", 0.1255, 0.0918, 0.7392], ["Hf", 0.1947, 0.7284, 0.2277], ["O", 0.0945, 0.7504, 0.0228], ["O", 0.4536, 0.9828, 0.5518], ["Hf", 0.4678, 0.6186, 0.8225], ["Hf", 0.7093, 0.7202, 0.986], ["O", 0.8614, 0.4482, 0.9437], ["O", 0.5972, 0.7683, 0.8357], ["Hf", 0.3157, 0.6584, 0.5097], ["Hf", 0.3074, 0.071, 0.4534], ["O", 0.0846, 0.4646, 0.9486], ["O", 0.1805, 0.7697, 0.4201], ["Hf", 0.8467, 0.7694, 0.283], ["O", 0.8201, 0.9833, 0.9066], ["O", 0.7481, 0.0599, 0.2969], ["O", 0.4253, 0.4284, 0.2318], ["O", 0.2732, 0.8822, 0.1343], ["O", 0.3987, 0.2224, 0.3785], ["La", 0.2926, 0.424, 0.033], ["O", 0.9542, 0.413, 0.1808], ["O", 0.1722, 0.0781, 0.3118], ["O", 0.1426, 0.9851, 0.54], ["Hf", 0.1734, 0.0838, 0.1246], ["La", 0.9827, 0.5284, 0.7293], ["Hf", 0.437, 0.3996, 0.4261], ["O", 0.1535, 0.6617, 0.6285], ["O", 0.0526, 0.856, 0.763], ["O", 0.1231, 0.9872, 0.9604], ["O", 0.1824, 0.5618, 0.1535], ["O", 0.6944, 0.1311, 0.5595]]}, "run_times": ["r²SCAN and HSE06 on the channel's crystal in our DFT code (4 atoms): 11 s on 16 vCPUs (Intel Xeon).", "melt, quench and vibrations of the glass with PET-MAD, 6 runs (87 atoms): 775 to 842 s each on 4 vCPUs (Intel Xeon).", "r²SCAN relaxation of the glass in our DFT code, 6 runs (87 atoms): 113 to 552 s each on 16 vCPUs (AMD EPYC, Intel Xeon).", "levels of the glass in our DFT code, once with HSE06 and twice with dielectric-dependent PBE0, 6 runs (87 atoms): 281 to 565 s each on 16 vCPUs (AMD EPYC).", "melt and quench of the insulator on the channel with PET-MAD, 10 runs (293 atoms): 813 to 1,729 s each on 16 vCPUs (AMD EPYC, Intel Xeon).", "r²SCAN relaxation of the stack in our DFT code, 10 runs (383 atoms): 530 to 1,262 s each on 16 vCPUs (AMD EPYC, Intel Xeon)."]}